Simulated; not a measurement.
{"formula": "KTlMnBr4", "space_group": "P2_1/m", "property": "magnetic ordering temperature, exchange couplings and magnons", "method": {"name": "r²SCAN+U+rVV10 (U = 1.7 eV on Mn) fit to collinear orders' energies, with a classical Monte Carlo", "program": "The DFT code and UppASD 6.0.2", "known_error": "On oxides and fluorides with a U it was mostly too low, and came within a quarter of the measured ordering temperature for 7 of 9 in our first test but only 1 of 11 in a second, where it gave 0.1 to 2 times the measured one, and it was far too high for a ferromagnetic iodide."}, "notes": ["These values belong to the calculated collinear order, which may well not be the real one, and another order would have others.", "The couplings are from the energies of collinear orders, with the relaxed crystal held. 17 runs were made, in cells of up to 28 atoms. The k-meshes have 12 to 27 points.", "The model leaves out anisotropy, which can hold a collinear order against a small gain.", "The Curie–Weiss temperature is much rougher than an ordering temperature, and can have the wrong sign where couplings compete.", "A coupling's neighbours are the number of such pairs that an atom of its first site has, on average.", "With the same couplings, quantum spins S would have mean-field and Curie–Weiss temperatures (S + 1)/S times as large as these classical ones.", "With a U the couplings and magnons may still be too strong. Classical spins order too low, which can hide that in the temperature.", "The values leave out spin–orbit coupling.", "The remaining notes are on the crystal's structure and ground state.", "In our tests on five chlorides and bromides, the gap in r²SCAN with a U was up to 1.5 eV too narrow.", "With spin–orbit coupling a gap in r²SCAN+U+rVV10 is usually too narrow, so it needn't be nearer the real one than the gap without.", "r²SCAN+U+rVV10 can choose the wrong magnetic order, or give one to a crystal that really has none."], "caution": "Some of these results are doubtful; see the notes after them.", "values": {"neel_temperature_K": null, "mean_field_temperature_K": null, "curie_weiss_temperature_K": -4.8, "model_keeps_the_order": false, "magnon_bandwidth_meV": null, "mean_spins_with_what_they_induce_μB": {"Mn": 5.0}, "chief_couplings": [{"pair": "Mn–Mn", "distance_Å": 5.82, "neighbours": 2, "spins": "half opposed", "J_meV": -0.25}, {"pair": "Mn–Mn", "distance_Å": 6.5, "neighbours": 2, "spins": "half opposed", "J_meV": 0.02}, {"pair": "Mn–Mn", "distance_Å": 6.7, "neighbours": 2, "spins": "half opposed", "J_meV": 0.01}, {"pair": "Mn–Mn", "distance_Å": 7.35, "neighbours": 2, "spins": "opposed", "J_meV": -0.24}, {"pair": "Mn–Mn", "distance_Å": 7.45, "neighbours": 2, "spins": "opposed", "J_meV": -0.07}, {"pair": "Mn–Mn", "distance_Å": 8.51, "neighbours": 2, "spins": "half opposed", "J_meV": -0.06}, {"pair": "Mn–Mn", "distance_Å": 8.92, "neighbours": 2, "spins": "parallel", "J_meV": -0.03}]}, "structure": {"cell": {"a": 7.445, "b": 7.35, "c": 8.921, "beta": 108.1}, "sites": [["K", "2e", 0.2271, 0.25, 0.0583], ["Tl", "2e", 0.2566, 0.25, 0.5637], ["Mn", "2e", 0.7746, 0.25, 0.2], ["Br", "2e", 0.584, 0.25, 0.3848], ["Br", "2e", 0.5854, 0.25, 0.9142], ["Br", "4f", -0.0069, 0.0078, 0.7434]], "relaxed_in": "r²SCAN+U+rVV10 (U = 1.7 eV on Mn)", "starting_structure": "a calculated one from the Alexandria database"}, "ground_state": {"method": "r²SCAN+U+rVV10", "program": "dft", "energy_above_hull_meV_per_atom": 45, "magnetic_order": "antiferromagnetic"}, "notes_on_the_results": {"notes": ["They are fitted to E = −Σ J e·e over pairs of unit vectors, so a positive J favours parallel spins. There are 7 couplings, out to 8.9 Å, which take in those of longer bonds. The fit misses the energies by 0.01 meV per spin, where those energies span 0.97 meV per spin. One of the orders lies 0.08 meV per spin below the calculated order.", "All of one atom's couplings add up to: Mn +0.55 meV. In such a sum each counts as positive where it favours this order. In the model, parallel spins lie 0.89 meV per spin above this order, with the structure held.", "Cooled in UppASD, the model ends in a spiral or canted state, 0.09 meV per spin below this order. That gain is 23.7% of the cooled state's energy. In that state the Mn–Mn pairs at 5.82 Å that are parallel in this order have a mean cosine of −0.17, and the Mn–Mn pairs at 5.82 Å that are opposed in this order have a mean cosine of −0.17.", "In a classical Monte Carlo (UppASD) the cooled state orders at 1.3 K, against 2.7 K in mean field. Since that state isn't the collinear order that was calculated, neither of its temperatures is given as a value."]}, "run_times": {"this_property": ["r²SCAN+U+rVV10 single point, 17 runs (spin-polarised): from 5 s (14 atoms, 3×3×3 k-mesh) to 29 s (28 atoms, 12 k-points) on 16 vCPUs, summing to 5.1 min.", "UppASD, classical Heisenberg Monte Carlo temperature scan with the model's ground state (4 spins and 28 couplings per cell, supercells of some thousands of spins): 66 s on 16 vCPUs (AMD EPYC).", "Together these used 99 vCPU-minutes."]}}